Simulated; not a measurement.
{"formula": "SrAu2S2", "space_group": "I4_1/amd", "property": "point defect", "of": {"defect": "P on S's site"}, "method": {"name": "r²SCAN+rVV10 supercell at one k-point, searched from several starting structures in PBEsol, corrected for its size, and set against HSE06's band edges", "program": "VASP 6.6.1, with our DFT code for the band edges and the permittivity, and pydefect 0.10.1 for the correction", "known_error": "Twenty-four acceptors' levels were 0.26 eV from measured ones on average, and mostly too deep; formation energies were 0.5 eV off for Schottky and Frenkel pairs, nearly all in halides, and a like calculation of neutral oxygen vacancies was 0.8 eV off."}, "notes": ["Charges from +3 to −1 were calculated, in a supercell of 50 atoms whose images lie 11.6 Å apart. There, at one mean-value k-point, away from Γ, VASP relaxed 18 defect structures with PBEsol, and then, with r²SCAN+rVV10, the best at each charge that the defect held. A relaxation stops, often at its first step in the second functional, once it is predicted to gain under 4 meV more in the first or 8 meV in the second, and that gain is counted. One that runs out of steps may have up to 50 meV left. The size correction (after Kumagai and Oba) uses a static permittivity of 10.6 to 13.2 by axis.", "The remaining notes are on the crystal's structure and ground state.", "The gap in r²SCAN+rVV10 is typically 20 to 30% too narrow, by our tests.", "With spin–orbit coupling a gap in r²SCAN+rVV10 is usually too narrow, so it needn't be nearer the real one than the gap without."], "caution": "Some of these results are doubtful; see the notes after them.", "structure": {"origin_choice": 2, "cell": {"a": 6.139, "c": 12.59}, "sites": [["Sr", "4a", 0, 0.75, 0.125], ["Au", "8d", 0, 0, 0.5], ["S", "8e", 0, 0.25, 0.1123]], "relaxed_in": "r²SCAN+rVV10", "starting_structure": "a calculated one, made by putting other elements into a structure from the Materials Project or the Crystallography Open Database and relaxing it with the learned potential PET-OMat"}, "values": {"host_band_gap_eV": 2.43, "stable_charges": [1, 0, -1], "transition_levels": [{"charges": "+1/0", "above_valence_band_eV": 0.51, "below_conduction_band_eV": 1.92}, {"charges": "0/-1", "above_valence_band_eV": 0.97, "below_conduction_band_eV": 1.45}], "formation_energy_with_fermi_level_at_valence_band_top_eV": {"+2": 2.99, "+1": 2.65, "0": 3.15, "-1": 4.12}, "formation_energy_with_fermi_level_in_mid_gap_eV": 2.91, "growth_for_these_energies": {"favours_the_defect": "most", "chemical_potentials_from_elements_at_0_K_eV": {"P": -1.4, "S": -0.18}, "in_equilibrium_with": ["the phases into which the crystal would decompose, in its place", "elemental Au", "solid AuS from our own calculations", "solid SrS from the Materials Project", "solid Sr₃P₂S₈ (structure by analogy)"]}, "unpaired_electrons": {"+1": 0, "0": 1, "-1": 0}, "capture_of_a_carrier": {"charge_before": 0, "captures": "electron", "zero_phonon_line_eV": 1.45, "relaxation_energy_eV": 0.28, "mean_phonon_energy_meV": 27, "huang_rhys_factor": 10.4, "classical_barrier_to_nonradiative_capture_eV": 1.22, "emission_peak_if_radiative_eV": 1.17, "emission_width_at_300_K_eV": 0.3}}, "ground_state": {"method": "r²SCAN+rVV10", "program": "our DFT code", "energy_above_hull_meV_per_atom": 6, "magnetic_order": "none"}, "notes_on_the_results": {"notes": ["Aligned by the mean electrostatic potential, HSE06's valence-band top lies 0.41 eV below r²SCAN+rVV10's, and its conduction-band bottom 0.23 eV above r²SCAN+rVV10's, whose gap is 1.79 eV with the supercell's settings. These values leave out spin–orbit coupling, which narrows the ground state's gap by 0.19 eV. Unless it is said below, a deep level stays put while those edges move, so its depth changes by that edge's shift.", "At a charge of −1, it has 2 Au at 2.31 Å and 3 Sr at 2.94 to 3.03 Å, where S had 2 Au at 2.32 Å and 3 Sr at 2.99 to 3.07 Å. At a charge of 0, with one unpaired electron and 42% of the atoms' spin on one P, it has 2 Au at 2.27 Å and 3 Sr at 3.07 to 3.16 Å, where S had 2 Au at 2.32 Å and 3 Sr at 2.99 to 3.07 Å. At a charge of +1, it has 2 Au at 2.31 to 2.40 Å and 3 Sr at 3.12 to 3.17 Å, where S had 2 Au at 2.32 Å and 3 Sr at 2.99 to 3.07 Å, and one Au atom has moved 1.1 Å off its site.", "These energies put the crystal 6 meV per atom above its competing phases of other formulas, which is within the functional's error, so it is taken as level with them, which narrows the chemical potentials' range or fixes them.", "At a charge of 0 the defect can capture an electron from the conduction-band bottom, which frees 1.45 eV. The atoms then move, by 2.4 amu^½ Å in mass-weighted distance, and give 0.28 eV to phonons, so the emission peaks at 1.17 eV. Of that relaxation, 0.14 eV is the correction for the cell's size, mostly for the ions' polarisation beyond it. The motion and its forces are only those within the cell. By the forces that set off that motion, the phonons' mean energy is 27 meV, and so the Huang–Rhys factor is 10. That makes the band 0.21 eV wide at half its height in the cold, and 0.30 eV at 300 K. The two states' parabolas cross 1.2 eV up, which is the classical barrier to capture without light. Any error in HSE06's gap passes into these energies. Stiff modes rule the phonons' mean energy, so the Huang–Rhys factor is a lower bound. In our tests in GaN, this method's emission peaks were 0.15 to 0.9 eV too low.", "At a charge of +3 at least one starting structure didn't settle, or rearranged the whole cell, and is left out.", "With the Fermi level at the valence-band top, the formation energy is 3.90 eV at a charge of +3. By these runs that charge is never stable, and in a larger cell the defect may not keep it.", "At a charge of +2, where it isn't stable, the last carriers may be the band's own, which only so small a cell holds near the defect. Only the nearest neighbours are listed, so longer bonds may be left out. HSE06 often makes so wide a gap too narrow, by a few tenths of an eV or, in the widest, by over 2 eV, so levels may lie further from one edge or both than is given, and one just inside the true gap may be missed. The edges' error also passes into the formation energies of charged states, and of those with a shallow or localised carrier."]}, "run_times": {"this_property": ["Our DFT code, r²SCAN single point, 2 runs (10 atoms): 11 s (36 k-points) and 11 s (144 k-points) on 4 vCPUs (AMD EPYC).", "Our DFT code, r²SCAN single point with band energies, 2 runs (10 atoms, 36 k-points): 9 s (bands at 19 k-points) and 16 s (bands at 49 k-points) on 4 vCPUs (AMD EPYC).", "Our DFT code, HSE06 single point with band energies (10 atoms, 75 k-points, bands at 2 k-points): 58 s on 16 vCPUs (AMD EPYC).", "Our DFT code, r²SCAN single point with band energies (10 atoms, 75 k-points, bands at 4 k-points): 7 s on 4 vCPUs (AMD EPYC).", "Our DFT code, r²SCAN DFPT Γ-point phonons, permittivity and Born charges with their ground state (10 atoms, 75 k-points, further k-points of its own for the field's response): 44 s on 16 vCPUs (AMD EPYC).", "pydefect, finite-size charge corrections, 26 runs: 1 to 2 s each on 4 vCPUs (Intel Xeon), summing to 51 s.", "Its runs, timed or not, include those on the perfect crystal, and any on an element, but not those behind its hull of competing phases."]}}